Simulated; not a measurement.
{"title": "Selective deposition: binding and first reactions of Mo(MeCp)(CO)₂(NO) [dicarbonyl(methylcyclopentadienyl)(nitrosyl)molybdenum] on bare TiN(100)", "notation": "A star marks what is bound to the surface. MeCp is methylcyclopentadienyl, CO is carbonyl and NO is nitrosyl.", "series": [{"series": "Selective deposition: Mo(MeCp)(CO)₂(NO) [dicarbonyl(methylcyclopentadienyl)(nitrosyl)molybdenum] on each surface", "what_changes": "the surface"}, {"series": "Selective deposition: each precursor on bare TiN(100)", "what_changes": "the precursor"}], "method": {"slab": "The slab was cut from the bulk crystal, with 4 atomic layers. The lowest 2 are held at the bulk's places. For this record DFT relaxed all but the 52 held atoms of the slab's 104 (Ti₅₂N₅₂), in a periodic cell of 10.77 by 10.77 Å at 90° (1.16 nm²) that is 27.5 Å high.", "dft": "Plane-wave PAW DFT, with a cutoff of 540 eV (around which the plane waves fade out), a 3×3 mesh of k-points centred on Γ, Gaussian smearing of 0.2 eV and a dipole correction. Each gas is one molecule in a box, at the same cutoff. Structures were converged on r²SCAN+rVV10's own forces, to 0.03 eV/Å unless a doubt says otherwise, by our optimiser, in which a learned potential only chooses the next point. Each energy is then a single point with a search for lower electronic states, magnetic ones included. The values in optB88-vdW, rev-vdW-DF2 and RPBE are such single points on r²SCAN+rVV10's structures, and not those methods' own minima or saddles. RPBE has no dispersion term, so can put a state that dispersion binds, as it does a large adsorbed molecule, far too high.", "search_for_poses": "Poses of the whole molecule were proposed by the learned potential PET-MAD-S 1.6.0 and another learned potential, from 240 starts and by brief heating. DFT relaxed 7 of the lowest. The bound state is the lowest that stayed whole, of those and of the reactions' own starts, and a lower one may exist.", "search_for_reactions": "The sorts of reaction were chosen by rule, from the molecule's groups and the face's sites. Each was searched with the potential PET-MAD (PET-MAD-S 1.6, learned from r²SCAN without spin), with D3(BJ) added, from many docked starts at a few sites of each kind and from the lowest poses, by climbing from half-made bonds and by driving them. DFT followed the likeliest paths of the likeliest sorts, going by their tops and by how firmly their products are held. A product is its own path's, where one was joined, and a lower one may lie at another site. A saddle has a negative curvature in DFT, and was followed down on both sides. No barrier was searched for between the gas, the bound state and a path's own start. A lower path, or another reaction altogether, may exist.", "warnings": "The optimiser's points go through the program's interface for dynamics, which can warn of a trajectory's energy whenever the search jumps to an unrelated structure. A real change of electronic state at a given structure shows against its single point, and is then listed as a doubt.", "states": "All of these are r²SCAN+rVV10's, unless a key names another method. An atom's number is its place in the cell, and a bonded neighbour is any atom within about 1.3 times the sum of the covalent radii, which at a saddle can be a mere contact. Energies count from the surface before the step, with any arriving gas far away. An imaginary wavenumber is from DFT's curvature along a direction that the optimiser's model gave, so its size is a lower limit. Atoms' moments are Hirshfeld's. Where a molecule has no bound empty level, its LUMO is a state of its box. A d band's centre is taken from 10 eV below the Fermi level to 5 eV above. The dipole is the whole cell's, and is positive where its positive end is on top. Lists of vibrations hold the other atoms still, and so can give a smaller imaginary one. Positions are those of the molecule and the atoms that hold it, with the vacuum along +z."}, "known_errors": ["This method's transition states missed our check against measurements: r²SCAN+rVV10 put 18 of 19, mostly of small molecules on silicon and metals, lower against the gas than experiments do, and was off by 0.38 eV on average (76% of their mean size, or 3.7 decades in a rate at 250 °C), and rev-vdW-DF2 by 0.30 eV (59%). A second check judged r²SCAN+rVV10's mean errors by pass marks that we fixed beforehand. Its measurements are mostly of small molecules, and its desorptions mostly of weakly bound ones, near 200 K. The 55 free-energy barriers to desorption from metals were 22% off, mostly too high, which passes, but is no better than guessing one value for all (rev-vdW-DF2 was 30% off, mostly too low, and misses). Without Au and Ag r²SCAN+rVV10's error is 32%, which would miss. The 31 on bare oxides and graphite were 18% off, which passes (rev-vdW-DF2 was 29% off, and misses). The 20 prefactors of desorption were 1.5 decades off, mostly too high, which only just passes, but is no better than guessing one value for all. The 16 free-energy barriers to a first reaction on metals were 26% off, mostly too low, which misses (rev-vdW-DF2 was 26% off, mostly too low, and misses). The 14 free-energy barriers to a layer's decomposition on metals were 51% off, mostly too high, which misses, and is no better than guessing one value for all (rev-vdW-DF2 was 50% off, and misses). The worst was four times too high, in a perfect layer that left its fragments no free site, and 3 more layers gave no value. The 10 chances that a precursor reacts at a collision were 4.2 decades off, too high in 8, which misses, and is no better than guessing one value for all (rev-vdW-DF2 was 4.0 decades off, too high in 8, and misses). About half of those references are our estimates from the dose that saturates a face, whereas the calculation is for its best site. The 12 chances that H₂ or CH₄ reacts at a collision with a metal were 1.6 decades off, too high in 12, which passes (rev-vdW-DF2 was 1.0 decades off, too high in 10, and passes). The 43 full layers' densities were 27% off, which misses. On metals the outcome was right for 42 of 43 molecules that react on heating, and 18 of 27 that leave whole, which misses. Another 5 of its slowest cases hadn't ended. No rate was checked for a precursor of Mo, Ru or Hf, on a native oxide, or for any precursor on a layer.", "In r²SCAN+rVV10, 39 bound states moved by 0.02 eV on average (1% of the binding), and by 0.2 eV at most. The tops of 34 fastest reactions moved by 0.11 eV (11% of the barrier): four were lower by 0.1 to 0.5 eV, and three were higher, the worst by 0.8 and 1.2 eV. Once a slower reaction's top fell by 0.5 eV, which made it the fastest. Both searches share their potentials and their rules for sites, so they can miss the same path.", "Outside the rates, energies are electronic ones, extrapolated to no smearing, with no zero-point, thermal or entropy terms and no spin–orbit coupling. They hold for this slab and coverage, and the slab's size wasn't varied for this case.", "The face is one ideal slab, without steps, defects or impurities other than any that its description names, and it carries one such molecule in each cell.", "These are calculated steps on ideal slabs, and no forecast of whether or where a film grows, even where the methods agree. A rule that we built on such steps called 22 of 50 published cases of selective deposition rightly (44%), where always saying “no selectivity” gets 25."], "binding": {"value": {"quantity": "adsorption energy, which is negative where it binds. With its sign turned it's the barrier to desorption, if none lies in the way of adsorption", "eV": {"r²SCAN+rVV10": -2.95, "optB88-vdW": -2.58, "rev-vdW-DF2": -2.28, "RPBE": -0.4}, "agreement": "The slab's 3 methods with dispersion agree on the sign, and span 0.67 eV, or 23% of r²SCAN+rVV10's value. RPBE, without dispersion, has the same sign as r²SCAN+rVV10."}, "relaxed_poses_above_the_lowest_in_r²SCAN+rVV10_eV": "0.00, 0.00, 0.07, 0.07, 0.11, 0.15, 0.98. These are the relaxations' own energies, before any search for a lower magnetic state.", "held_by": "1 bond between its N and the face's Ti and 3 bonds between its O and the face's Ti", "shortest_distances_Å": {"its N to the face's Ti": 1.99, "its O to the face's Ti": 2.03}, "its_most_stretched_bond": "N–O, by 11%", "states": {"the surface alone": {"bonded_neighbours_Å": {"Ti86": "N73 2.00, N93 2.12, N94 2.12, N95 2.12, N99 2.12", "Ti87": "N74 2.00, N95 2.12, N96 2.12, N100 2.12, N99 2.12"}, "bader_charges_e": {"Ti86": 1.84, "Ti87": 1.84}, "work_function_eV": 2.79, "d_band_centres_from_the_fermi_level_eV": {"Ti86": 0.6, "Ti87": 0.6}, "dipole_e_Å": -0.14}, "the free molecule": {"bonded_neighbours_Å": {"Mo105": "N123 1.81, C121 1.98, C119 1.98, C110 2.35, C111 2.36, C109 2.37, C106 2.38, C107 2.40", "N123": "O124 1.17, Mo105 1.81", "O124": "N123 1.17"}, "bader_charges_e": {"Mo105": 1.51, "N123": -0.05, "O124": -0.44}, "homo_lumo_gap_eV": {"r²SCAN+rVV10": 2.92}}, "the bound molecule": {"bonded_neighbours_Å": {"Ti86": "O124 2.03, N93 2.09, N94 2.11, N73 2.12, N99 2.17, N95 2.18", "Ti87": "N123 1.99, N99 2.14, N95 2.15, N100 2.18, N96 2.20, N74 2.37", "Mo105": "C121 1.89, C119 1.93, C111 2.37, C110 2.38, C106 2.40, C109 2.40, C107 2.43, N123 1.95", "N123": "O124 1.30, Mo105 1.95, Ti87 1.99", "O124": "N123 1.30, Ti86 2.03"}, "bader_charges_e": {"Ti86": 1.95, "Ti87": 1.92, "Mo105": 1.51, "N123": -0.47, "O124": -0.69, "sum over the atoms from the gas": -1.47}, "work_function_eV": 3.22, "dipole_e_Å": -0.43}}, "vibrations": {"method": "r²SCAN+rVV10, harmonic, with imaginary wavenumbers written as negative", "moving_atoms": "C8H7MoNO3", "zero_point_energy_less_the_reactants_eV": -0.0, "wavenumbers_per_cm": [3237, 3226, 3215, 3209, 3085, 3070, 3006, 1753, 1663, 1506, 1489, 1473, 1422, 1406, 1390, 1362, 1253, 1248, 1157, 1079, 1057, 1047, 1042, 993, 940, 888, 858, 843, 796, 787, 733, 638, 632, 619, 612, 580, 568, 527, 502, 473, 449, 416, 371, 351, 343, 321, 301, 260, 200, 190, 175, 148, 142, 124, 116, 96, 77, 47, 33, 25]}, "positions_Å": "N73 12.43 13.26 10.25; N74 14.08 15.74 10.29; Ti83 11.58 17.43 12.31; Ti86 12.42 13.22 12.38; Ti87 14.06 15.68 12.66; Ti88 15.74 18.22 12.33; N93 12.85 11.18 12.39; N94 10.35 12.84 12.38; N95 11.97 15.35 12.29; N96 13.65 17.83 12.34; N99 14.54 13.64 12.28; N100 16.17 16.14 12.35; Mo105 13.97 15.92 15.79; C106 13.61 14.27 17.49; C107 14.89 13.98 16.92; C108 15.27 12.74 16.19; C109 15.73 15.09 17.19; C110 14.99 16.06 17.93; C111 13.68 15.55 18.11; H112 12.75 13.63 17.43; H113 14.46 12.41 15.54; H114 15.48 11.93 16.90; H115 16.17 12.89 15.59; H116 16.77 15.18 16.90; H117 15.36 17.01 18.29; H118 12.87 16.04 18.63; C119 12.47 16.99 15.21; O120 11.61 17.55 14.62; C121 14.98 17.22 14.87; O122 15.67 18.13 14.47; N123 13.45 14.76 14.31; O124 12.77 13.65 14.33"}, "reactions": [{"sort": "scission of its N–O bond", "equation": "Mo(MeCp)(CO)₂(NO) → O* + C₈H₇MoNO₂*", "reacting_bonds": {"where_the_path's_search_began": "over one Ti atom", "bonds_to_break": ["N123–O124"], "pairs_that_the_search_drew_together": ["N123–Ti86", "O124–Ti86"]}, "outcome": "One saddle was found on the path. The product has a lower form, which a learned potential found and DFT relaxed, and the way to it wasn't calculated. The reaction energy is that form's.", "values": [{"quantity": "barrier, from the bound molecule to the highest saddle", "eV": {"r²SCAN+rVV10": 0.44, "optB88-vdW": 0.47, "rev-vdW-DF2": 0.52, "RPBE": 0.56}, "agreement": "The slab's 3 methods with dispersion span 0.08 eV, or 18% of r²SCAN+rVV10's value."}, {"quantity": "energy of the highest saddle, from the reactants apart", "eV": {"r²SCAN+rVV10": -2.51, "optB88-vdW": -2.12, "rev-vdW-DF2": -1.76, "RPBE": 0.16}, "agreement": "The slab's 3 methods with dispersion agree on the sign, and span 0.75 eV, or 30% of r²SCAN+rVV10's value. RPBE, without dispersion, has the opposite sign to r²SCAN+rVV10."}, {"quantity": "reaction energy with all the products on the surface, from the reactants apart", "eV": {"r²SCAN+rVV10": -4.46, "optB88-vdW": -3.98, "rev-vdW-DF2": -3.53, "RPBE": -1.81}, "agreement": "The slab's 3 methods with dispersion agree on the sign, and span 0.93 eV, or 21% of r²SCAN+rVV10's value. RPBE, without dispersion, has the same sign as r²SCAN+rVV10."}], "states": [{"state": "the path's start", "is": "a minimum", "energy_eV": -2.83, "lengths_Å": {"N123–O124": 1.38, "N123–Ti86": 1.91, "O124–Ti86": 1.94}, "bonded_neighbours_Å": {"Ti86": "N123 1.91, N99 2.17, N94 2.17, N95 2.18, N93 2.21, N73 2.42, O124 1.94", "N123": "O124 1.38, Ti86 1.91, Ti87 2.46, Mo105 2.03", "O124": "N123 1.38, Ti86 1.94"}, "bader_charges_e": {"Ti86": 1.97, "N123": -0.67, "O124": -0.71, "sum over the atoms from the gas": -1.9}, "work_function_eV": 3.41, "dipole_e_Å": -0.55, "other_bonds_since_the_reactants": "Ti83–O120, Ti87–C121, Ti87–N123 and Ti88–O122 formed, and N73–Ti86 parted"}, {"state": "the saddle", "is": "a saddle", "energy_eV": -2.51, "lengths_Å": {"N123–O124": 1.73, "N123–Ti86": 1.93, "O124–Ti86": 1.97}, "imaginary_wavenumber_per_cm": 445, "bonded_neighbours_Å": {"Ti86": "N123 1.93, N93 2.17, N94 2.20, N99 2.20, N95 2.22, N73 2.38, O124 1.97", "N123": "O124 1.73, Ti86 1.93, Ti87 2.21, Mo105 1.97", "O124": "N123 1.73, Ti86 1.97, Ti85 2.17"}, "bader_charges_e": {"Ti86": 2.0, "N123": -0.88, "O124": -0.86, "sum over the atoms from the gas": -2.14}, "work_function_eV": 3.26, "dipole_e_Å": -0.45, "other_bonds_since_the_reactants": "Ti83–O120, Ti85–O124, Ti87–C121, Ti87–N123 and Ti88–O122 formed, and N74–Ti87 parted"}, {"state": "the path's end", "is": "a minimum", "energy_eV": -3.84, "lengths_Å": {"N123–O124": 2.81, "N123–Ti86": 1.83, "O124–Ti86": 1.9}, "bonded_neighbours_Å": {"Ti86": "N123 1.83, N99 1.93, N93 2.31, O124 1.90", "N123": "Ti86 1.83, Ti87 2.00, Mo105 1.95", "O124": "Ti85 1.82, Ti86 1.90"}, "bader_charges_e": {"Ti86": 1.99, "N123": -1.33, "O124": -1.08, "sum over the atoms from the gas": -2.86}, "work_function_eV": 3.45, "dipole_e_Å": -0.59, "other_bonds_since_the_reactants": "Ti83–C119, Ti83–O120, Ti85–O124, Ti87–C121, Ti87–N123 and Ti88–O122 formed, and N73–Ti86, N74–Ti87, Ti86–N94 and Ti86–N95 parted"}, {"state": "the settled product", "bonded_neighbours_Å": {"Ti86": "N123 1.93, N94 2.16, N95 2.16, N93 2.18, N99 2.19, N73 2.22", "N123": "Mo105 1.90, Ti86 1.93, Ti87 2.10", "O124": "Ti85 1.64"}, "bader_charges_e": {"Ti86": 1.93, "N123": -1.2, "O124": -0.96}, "work_function_eV": 3.55, "dipole_e_Å": -0.65}], "vibrations_at_its_top": {"method": "r²SCAN+rVV10, harmonic, with imaginary wavenumbers written as negative", "moving_atoms": "C8H7MoNO3Ti2", "zero_point_energy_less_the_reactants_eV": -0.06, "wavenumbers_per_cm": [3238, 3226, 3216, 3211, 3115, 3086, 3021, 1750, 1607, 1507, 1490, 1477, 1424, 1412, 1399, 1365, 1254, 1246, 1087, 1057, 1050, 1040, 988, 940, 902, 861, 837, 800, 789, 786, 638, 630, 623, 612, 579, 576, 555, 529, 504, 474, 419, 365, 359, 344, 326, 321, 306, 301, 272, 271, 243, 237, 215, 194, 192, 178, 162, 155, 128, 118, 102, 85, 47, 37, 19, -440]}, "positions_Å": {"the saddle": "N73 1.66 2.49 10.28; Ti83 0.81 6.65 12.31; Ti85 4.09 0.91 12.42; Ti86 1.76 2.46 12.67; Ti87 3.28 4.85 12.68; Ti88 4.96 7.40 12.35; N93 2.02 0.34 12.27; N94 -0.38 2.07 12.40; N95 1.20 4.57 12.28; N99 3.84 2.97 12.14; Mo105 3.08 4.71 15.54; C106 4.48 3.50 17.07; C107 4.45 4.86 17.50; C108 5.63 5.77 17.63; C109 3.11 5.15 17.86; C110 2.32 3.98 17.66; C111 3.17 2.97 17.16; H112 5.36 2.97 16.72; H113 6.38 5.54 16.88; H114 6.09 5.65 18.62; H115 5.34 6.81 17.52; H116 2.76 6.10 18.24; H117 1.26 3.90 17.84; H118 2.86 1.99 16.84; C119 1.68 5.87 14.97; O120 0.84 6.61 14.57; C121 4.19 6.02 14.71; O122 4.87 7.01 14.48; N123 2.46 3.44 14.17; O124 2.97 1.78 14.06", "the settled product": "N73 1.66 2.50 10.27; Ti83 0.82 6.64 12.31; Ti85 4.17 0.82 12.87; Ti86 1.70 2.56 12.50; Ti87 3.24 4.87 12.66; Ti88 4.95 7.39 12.37; N93 2.06 0.41 12.37; N94 -0.41 2.08 12.39; N95 1.16 4.63 12.23; N99 3.85 2.87 12.24; Mo105 2.85 4.69 15.45; C106 4.14 3.26 16.88; C107 4.19 4.57 17.44; C108 5.43 5.39 17.66; C109 2.87 4.93 17.81; C110 2.00 3.84 17.49; C111 2.79 2.81 16.92; H112 4.96 2.70 16.47; H113 6.18 5.17 16.90; H114 5.86 5.16 18.64; H115 5.21 6.45 17.63; H116 2.58 5.87 18.26; H117 0.94 3.81 17.66; H118 2.45 1.87 16.51; C119 1.55 6.04 14.96; O120 0.80 6.89 14.61; C121 4.04 6.00 14.70; O122 4.77 6.96 14.50; N123 2.34 3.53 14.02; O124 4.23 0.84 14.51"}}, {"sort": "scission of its Mo–NO bond", "equation": "Mo(MeCp)(CO)₂(NO) → Mo(MeCp)(CO)₂* + NO*", "reacting_bonds": {"where_the_path's_search_began": "with only the ligand brought to a Ti atom bonded to five N", "bonds_to_break": ["Mo105–N123"], "pairs_that_the_search_drew_together": ["N123–Ti88"]}, "outcome": "One saddle was found on the path. DFT relaxed another start to a lower form of the product than the path's end, and that gives the reaction energy. No way to it was joined.", "doubts": ["Some of these results are doubtful; see the notes after them."], "values": [{"quantity": "barrier, from the bound molecule to the highest saddle", "eV": {"optB88-vdW": 1.63, "rev-vdW-DF2": 1.66, "RPBE": 1.57}}, {"quantity": "energy of the highest saddle, from the reactants apart", "eV": {"optB88-vdW": -0.95, "rev-vdW-DF2": -0.62, "RPBE": 1.17}}, {"quantity": "reaction energy with all the products on the surface, from the reactants apart", "eV": {"r²SCAN+rVV10": -2.35, "optB88-vdW": -1.98, "rev-vdW-DF2": -1.71, "RPBE": 0.51}, "agreement": "The slab's 3 methods with dispersion agree on the sign, and span 0.64 eV, or 27% of r²SCAN+rVV10's value. RPBE, without dispersion, has the opposite sign to r²SCAN+rVV10."}], "states": [{"state": "the saddle", "is": "a saddle", "lengths_Å": {"Mo105–N123": 2.63, "N123–Ti88": 1.88}, "imaginary_wavenumber_per_cm": 234, "bonded_neighbours_Å": {"Ti88": "N123 1.88, N97 2.15, N101 2.19, N100 2.20, N96 2.21, N75 2.59, O124 2.02", "Mo105": "C121 1.89, C119 1.93, C107 2.30, C109 2.34, C106 2.35, C111 2.42, C110 2.43, O124 2.15, N123 2.63", "N123": "O124 1.39, Ti88 1.88, Mo105 2.63"}, "bader_charges_e": {"Ti88": 1.95, "Mo105": 1.47, "N123": -0.52, "sum over the atoms from the gas": -1.58}, "moments_muB": {"cell": 0.54, "Ti88": 0.0, "Mo105": 0.07, "N123": 0.22}, "work_function_eV": 3.33, "dipole_e_Å": -0.51, "other_bonds_since_the_reactants": "Ti79–O122, Ti81–O120, Ti88–O124, Ti89–C119 and Mo105–O124 formed, and N75–Ti88 parted"}, {"state": "the products together on the surface", "bonded_neighbours_Å": {"Ti88": "N123 1.83, N100 2.12, N101 2.15, N96 2.24, N97 2.26, N75 2.34", "Mo105": "C119 1.92, C121 1.94, C111 2.34, C106 2.34, C110 2.38, C107 2.40, C109 2.42, N97 2.20", "N123": "O124 1.32, Ti88 1.83, Ti91 2.31"}, "bader_charges_e": {"Ti88": 1.86, "Mo105": 1.26, "N123": -0.46}, "work_function_eV": 3.62, "dipole_e_Å": -0.69}], "notes_on_the_results": {"doubts": ["The single point of the saddle has a force of 0.13 eV/Å, where the run that made its structure had 0.02. That run had no spin, and the single point has moments."]}}], "other_sorts_that_were_searched": [{"sort": "scission of its Mo–CO bond", "equation": "Mo(MeCp)(CO)₂(NO) → Mo(MeCp)(CO)(NO)* + CO*", "outcome": "DFT followed it, but its top, its product or its rate was unsound, so its values are left out. As calculated it wasn't clearly faster than those that are given, though it might be."}, {"sort": "scission of one of its C–H bonds on the face's metal atoms", "equation": "Mo(MeCp)(CO)₂(NO) → C₈H₆MoNO₃* + H*, by C–H scission, on the face's metal atoms", "outcome": "The potential ranked it behind those above, so DFT didn't follow it."}, {"sort": "scission of one of its C–H bonds at the face's N", "equation": "Mo(MeCp)(CO)₂(NO) → C₈H₆MoNO₃* + H*, by C–H scission, with the H going to the face's N", "outcome": "The potential ranked it behind those above, so DFT didn't follow it."}], "rates": {"about": "Rates are by transition-state theory, from each named method's energies on r²SCAN+rVV10's structures, with a value for each temperature. The spread is the range of the methods' logarithms. rev-vdW-DF2 and optB88-vdW are close kin, so their agreement shows little. Gases are ideal, with their translation, rigid rotation, symmetry number and spin. Calculated vibrations are r²SCAN+rVV10's harmonic ones, of the whole molecule and of the surface's light atoms that it engages. A small imaginary one counts as real, and any under 50 cm⁻¹ is raised to that. Estimated vibrations come from a rule of ours, which turns a gas's rigid motions into soft vibrations and is fitted to calculated ones, so their prefactors are only typical ones. On 919 calculated states, most of them outside that fit, it misses the free energy's thermal part by 12% on average (about 13-fold in a rate at 280 °C), and by far more with bulky ligands, so it's shifted to match a like calculated state where there is one. Every site is taken to cover 0.2 nm², to match the calculated one, to ignore its neighbours and to trap each molecule that strikes it while it's empty. Desorption follows from that by detailed balance. “At once” marks a constant over kT/h, about 10¹³ s⁻¹, where this theory fails and no spread is given. A reaction's rate is how fast an unreacted site is converted for good, if that were its only reaction. A product can fall back until its by-product leaves, or until a further step uses it up, which is assumed to take a second. Only the time that a site spends unreacted is counted, so a rate can exceed that step's. The rate includes the wait for a molecule, so it can't exceed the collisions, and methods that all reach that limit may still differ on the barrier. Tunnelling, other conformers and a weakly bound molecule's free gliding are left out, so the spread isn't the whole error. These are single steps on an ideal face, and not rates of growth.", "celsius": [150, 250, 350, 450], "gas_pressure_Pa": 10, "log10_collisions_with_a_site_per_second": [4.2, 4.2, 4.1, 4.1], "the_whole_molecule": {"vibrations": "calculated", "entropy_of_adsorption_J_per_mol_K_at_250_C_and_1_bar": -242, "desorption": {"log10_prefactor_per_second_at_250_C": 20.6, "log10_rate_constant_per_second": {"r²SCAN+rVV10": [-14.1, -7.4, -2.9, 0.3], "rev-vdW-DF2": [-6.1, -0.9, 2.5, 5.0], "optB88-vdW": [-9.7, -3.9, 0.1, 2.8], "spread": [8.0, 6.5, 5.4, 4.7]}}, "log10_share_of_sites_taken_if_it_did_not_react": {"r²SCAN+rVV10": [0.0, 0.0, 0.0, 0.0], "rev-vdW-DF2": [0.0, 0.0, 0.0, -0.9], "optB88-vdW": [0.0, 0.0, 0.0, 0.0], "spread": [0.0, 0.0, 0.0, 0.9]}}, "reactions": [{"equation": "Mo(MeCp)(CO)₂(NO) → O* + C₈H₇MoNO₂*", "vibrations": "calculated", "over_its_transition_state_from_the_bound_molecule": {"log10_prefactor_per_second_at_250_C": 13.2, "log10_rate_constant_per_second": {"r²SCAN+rVV10": [8.2, 9.2, 9.8, 10.3], "rev-vdW-DF2": [7.3, 8.4, 9.2, 9.7], "optB88-vdW": [7.9, 8.9, 9.6, 10.1], "spread": [0.9, 0.8, 0.6, 0.6]}}, "log10_reverse_rate_constant_per_second": {"r²SCAN+rVV10": [-10.3, -5.9, -2.9, -0.7], "rev-vdW-DF2": [-8.2, -4.1, -1.4, 0.6], "optB88-vdW": [-9.3, -5.0, -2.2]}, "log10_chance_that_a_colliding_molecule_reacts_before_it_leaves": {"r²SCAN+rVV10": [0.0, 0.0, 0.0, 0.0], "rev-vdW-DF2": [0.0, 0.0, 0.0, 0.0], "optB88-vdW": [0.0, 0.0, 0.0, 0.0], "spread": [0.0, 0.0, 0.0, 0.0]}, "log10_rate_per_site_per_second_if_it_were_the_only_reaction": {"r²SCAN+rVV10": [4.2, 4.2, 4.1, 4.1], "rev-vdW-DF2": [4.2, 4.2, 4.1, 4.1], "optB88-vdW": [4.2, 4.2, 4.1, 4.1], "spread": [0.0, 0.0, 0.0, 0.0]}}, {"equation": "Mo(MeCp)(CO)₂(NO) → Mo(MeCp)(CO)₂* + NO*", "note": "By r²SCAN+rVV10 at 250 °C its product mostly falls back, so its rate rests on the assumed further step, and would be higher if that is quicker, as when its parts move apart on the metal or one of them desorbs.", "vibrations": "calculated and estimated", "over_its_transition_state_from_the_bound_molecule": {"log10_prefactor_per_second_at_250_C": 13.2, "log10_rate_constant_per_second": {"rev-vdW-DF2": [-6.3, -2.6, 1.8], "optB88-vdW": [-5.9, -2.3, 0.2, 2.0]}}, "log10_rate_per_site_per_second_if_it_were_the_only_reaction": {"r²SCAN+rVV10": [-6.8, -5.2, -4.3, -3.6], "rev-vdW-DF2": [-6.6, -5.0, -4.1, -4.4], "optB88-vdW": [-6.7, -5.3, -4.3, -3.7], "spread": [0.2, 0.3, 0.2, 0.8]}}]}, "run_times": ["placing of the adsorbate's starts, by geometry alone: 5 s on 4 vCPUs (AMD EPYC).", "relaxations with a learned potential, and not DFT, 2 runs (124 atoms): 2 to 49 s each on one shared H100.", "anneals by molecular dynamics, and relaxations with a learned potential, and not DFT, 4 runs (124 atoms): 42 to 99 s each on one shared H100.", "search for poses with the learned potential PET-MAD-S 1.6.0 and D3 (124 atoms): 1,727 s on 16 vCPUs (AMD EPYC).", "r²SCAN+rVV10 relaxation, with the learned potential PET-MAD choosing the steps, 13 runs (104 to 124 atoms): 157 to 1,463 s each on 16 vCPUs (AMD EPYC, Intel Xeon).", "r²SCAN+rVV10 single point, with a search for lower electronic states, 15 runs (104 to 124 atoms): 621 to 3,527 s each on 16 vCPUs (AMD EPYC, Intel Xeon).", "r²SCAN+rVV10 relaxation of a molecule in the DFT code, with the learned potential PET-MAD choosing the steps (20 atoms): 102 s on 16 vCPUs (Intel Xeon).", "r²SCAN+rVV10 single point of a molecule in the DFT code, with a search for lower electronic states (20 atoms): 65 s on 16 vCPUs (AMD EPYC).", "search for the step's paths with the learned potential PET-MAD and D3(BJ), 5 runs (124 atoms): 2,002 to 3,951 s each on 16 vCPUs (AMD EPYC, Intel Xeon).", "r²SCAN+rVV10 search for saddles and their ends in the DFT code, with the learned potential PET-MAD choosing the steps, 3 runs (124 atoms): 2,866 to 26,245 s each on 32 vCPUs (AMD EPYC).", "rev-vdW-DF2 single point, with a search for lower electronic states, 7 runs (104 to 124 atoms): 332 to 1,596 s each on 16 vCPUs (AMD EPYC, Intel Xeon).", "optB88-vdW single point, with a search for lower electronic states, 7 runs (104 to 124 atoms): 354 to 1,530 s each on 16 vCPUs (AMD EPYC, Intel Xeon).", "RPBE single point, with a search for lower electronic states, 7 runs (104 to 124 atoms): 362 to 1,208 s each on 16 vCPUs (AMD EPYC, Intel Xeon).", "rev-vdW-DF2 single point of a molecule in the DFT code, with a search for lower electronic states (20 atoms): 19 s on 16 vCPUs (AMD EPYC).", "optB88-vdW single point of a molecule in the DFT code, with a search for lower electronic states (20 atoms): 22 s on 16 vCPUs (AMD EPYC).", "RPBE single point of a molecule in the DFT code, with a search for lower electronic states (20 atoms): 14 s on 16 vCPUs (AMD EPYC).", "rev-vdW-DF2 single points on 3 structures in the DFT code, with a search for lower electronic states (124 atoms): 1,282 s on 16 vCPUs (AMD EPYC).", "optB88-vdW single points on 3 structures in the DFT code, with a search for lower electronic states (124 atoms): 4,690 s on 16 vCPUs (Intel Xeon).", "RPBE single points on 3 structures in the DFT code, with a search for lower electronic states (124 atoms): 1,259 s on 16 vCPUs (AMD EPYC).", "rev-vdW-DF2 single points on 3 structures in the DFT code, with a search for lower electronic states (124 atoms): 1,082 s on 32 vCPUs (AMD EPYC).", "optB88-vdW single points on 3 structures in the DFT code, with a search for lower electronic states (124 atoms): 684 s on 32 vCPUs (AMD EPYC).", "RPBE single points on 3 structures in the DFT code, with a search for lower electronic states (124 atoms): 2,186 s on 32 vCPUs (Intel Xeon).", "search for the lowest product with the learned potential PET-MAD and D3(BJ) (124 atoms): 517 s on 16 vCPUs (AMD EPYC).", "r²SCAN+rVV10 search near a path's top in the DFT code, with the learned potential PET-MAD choosing the steps (124 atoms): 3,165 s on 16 vCPUs (Intel Xeon).", "r²SCAN+rVV10 force constants by finite differences in the DFT code, 21 runs (20 to 124 atoms): 403 to 5,835 s each on 16 vCPUs (AMD EPYC, Intel Xeon)."]}